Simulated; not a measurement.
{"formula": "Zr5Si2As", "space_group": "I4/mcm", "property": "optical response and colour of a metal", "method": {"name": "r²SCAN", "program": "dft", "known_error": "In our tests on 21 metals, its reflectance near 633 nm missed the measured one by 4 percentage points in the median, but by 19 to 28 in copper, TiN and AuAl₂, and in an earlier test by 38 in VN."}, "notes": ["The spectrum is that of independent particles, without local fields or spin–orbit coupling. The free electrons' damping isn't calculated, but taken as 0.1 eV. The transitions between bands are smeared by 0.1 eV, and their lifetimes, which would smooth peaks and dips, are left out.", "A reflectance is a flat surface's at normal incidence, and the colour is that of its mirror reflection in daylight. They and ε are means over polarisations. The film is free-standing and has that mean ε, and the sunlight is AM1.5G. The sphere is far smaller than the wavelength, and a value for a range is a mean over photon energy.", "The lowest plasmon is taken as the first energy at which ε₁ rises through zero with an ε₂ under 2, or under 5 if that zero is sharp. The strongest peak of energy loss can lie far higher. Over 8 eV ε₁ often grazes zero, so the plasmon can be many eV wide, and another zero could have counted. Its energy hasn't been tested against measurement."], "values": {"unscreened_plasma_energy_of_free_electrons_eV": 2.48, "least_unscreened_plasma_energy_over_polarisations_eV": 2.16, "polarisation_of_plasmon_and_onset": "across c", "lowest_plasmon_eV": 17.74, "interband_onset_eV": null, "reflectance_percent": {"450 nm": 46, "550 nm": 46, "633 nm": 47, "650 nm": 48}, "permittivity_at_633_nm": {"ε1": 3.4, "ε2": 16}, "interband_ε2": {"0.5 eV": 85, "0.75 eV": 39, "1 eV": 26, "1.25 eV": 23, "1.5 eV": 20, "2 eV": 15, "3 eV": 14, "5 eV": 12}, "colour_CIELAB": {"L*": 74, "a*": 1, "b*": 0, "C*": 1}, "sunlight_absorbed_by_an_opaque_piece_percent": 47, "daylight_through_a_10_nm_film_percent": 28, "width_of_hyperbolic_range_eV": 0.0, "absorption_of_a_small_sphere_in_water_um2_per_um3": {"400 to 700 nm": 14, "700 to 1350 nm": 6.3}, "mean_interband_ε2_from_800_to_2500_nm": 34}, "structure": {"cell": {"a": 6.964, "c": 12.623}, "sites": [["Zr", "4c", 0, 0, 0], ["Zr", "16l", 0.1657, 0.6657, 0.1462], ["Si", "8h", 0.3717, 0.8717, 0], ["As", "4a", 0, 0, 0.25]], "relaxed_in": "r²SCAN", "starting_structure": "a calculated one from the Alexandria database"}, "ground_state": {"method": "r²SCAN", "program": "dft", "energy_above_hull_meV_per_atom": 21, "magnetic_order": "none"}, "notes_on_the_results": {"notes": ["The free electrons' plasma energy is 2.48 eV (2.6 across c and 2.2 along c). The plasmon is given for light polarised across c, where the crystal conducts best. That polarisation's ε₁ first rises through zero at 1.37 eV, but with an ε₂ of 22 that is too damped to count as a plasmon. The lowest zero that is sharp, or has little loss, is the plasmon at 17.74 eV.", "For light polarised across c, the ε₂ of the transitions between bands is already over 1 at 0.3 eV, the lowest energy that is looked at, so no onset is given. A clear window, in which it stays under 1 just above the plasmon, is looked for only where the plasmon lies under 5 eV.", "At 633 nm, depending on the polarisation, it reflects 49% across c and 44% along c, a contrast of 4 points by the unrounded values.", "The absorption of a small sphere of it in water has no strong, clear peak between 0.5 and 5 eV, but rises to 41 μm² per μm³ by 5 eV. The sphere's plasmon needs ε₁ near −3.5 and a small ε₂.", "From 4.85 eV to 5.32 eV, ε₁ is negative for one polarisation and positive for another, and that is the widest of several such stretches. But to count as hyperbolic it has to be larger in size than ε₂ in both, and no such range is 0.05 eV wide. Within that stretch it comes nearest at 5.04 eV, where ε is 1.4 + 11i across c and −1.1 + 12i along c."]}, "run_times": {"this_property": ["r²SCAN single point with independent-particle optics (16 atoms, 200 k-points, 100-point k-mesh for the optics, 224 bands, k·p interpolation between the k-points): 1.8 min on 4 vCPUs (AMD EPYC)."]}}